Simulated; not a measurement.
{"formula": "Eu4Cl9", "space_group": "C2/c", "property": "band gap", "method": {"name": "HSE06, without phonons or spin–orbit coupling", "program": "dft", "known_error": "In our tests HSE06 and r²SCAN disagreed on which magnets are half-metals, as on Co₂MnSi and Co₂FeSi, and we have no test of one spin's gap against measurement."}, "notes": ["HSE06 exaggerates a metal's splitting of the spins, and can make a half-metal of one that really has no such gap, or no moments.", "The calculation keeps the crystal's symmetry, so it could miss a gap that needs orbitals or charges to order, or atoms to pair.", "The remaining notes are on the crystal's structure and ground state.", "r²SCAN puts Eu's filled 4f levels too high, which narrows the gap of a compound of divalent Eu or closes it, and its volume can be 5% too small.", "Going by its formulas, the lowest mixture of competing phases holds more trivalent Eu than the crystal does. r²SCAN binds that ion too weakly, and so puts the crystal too low against that mixture, by up to about 50 meV per atom.", "Without a U, r²SCAN+rVV10 can turn an insulating oxide or halide with moments into a metal."], "caution": "The crystal's structure or ground state is in some doubt; see the notes after the results.", "values": {"band_gap_eV": 0.0, "gap_of_one_spin_eV": 6.85}, "structure": {"cell": {"a": 28.804, "b": 6.653, "c": 7.19, "beta": 102.56}, "sites": [["Eu", "8f", 0.0578, 0.234, 0.0965], ["Eu", "8f", 0.1816, 0.2232, 0.6089], ["Cl", "4e", 0, 0.9349, 0.25], ["Cl", "8f", 0.0472, 0.3681, 0.4567], ["Cl", "8f", 0.1198, 0.062, 0.858], ["Cl", "8f", 0.1491, 0.4168, 0.2493], ["Cl", "8f", 0.2409, 0.0095, 0.398]], "relaxed_in": "r²SCAN+rVV10", "starting_structure": "a calculated one from the Open Quantum Materials Database"}, "ground_state": {"method": "r²SCAN+rVV10", "program": "dft", "energy_above_hull_meV_per_atom": 0, "band_gap_eV": 0.0, "magnetic_order": "ferromagnetic", "kind_of_order_is_decided_in_this_method": false}, "notes_on_the_results": {"notes": ["The bands touch, cross or nearly do, so any gap is under 0.05 eV.", "The band edges aren't followed once the gap has closed, so how far the bands overlap or have crossed is unknown.", "It is a half-metal in HSE06: the minority spin has a gap of 6.85 eV, with the Fermi level about 2.4 eV above the gap's lower edge.", "In r²SCAN+rVV10 it is a half-metal too.", "The remaining notes are on the crystal's structure and ground state.", "The crystal's relaxation began in space group Pc with 52 atoms in the primitive cell, and ended within 0.03 Å of the higher symmetry of space group C2/c.", "The magnetic order is undecided, since the lowest states are too close to rank with confidence.", "The ground state's Fermi level lies less than 0.1 eV below a gap of about 2.5 eV, with 2 holes between them for every 26 atoms.", "r²SCAN+rVV10 can choose the wrong magnetic order in a metal."]}, "run_times": {"this_property": ["HSE06 single point with band energies, 2 runs (26 atoms, 25 k-points, bands at 11 k-points, spin-polarised): 5.8 to 8.4 min each on 32 vCPUs (Intel Xeon).", "PBEsol+U single point, 2 runs (26 atoms, 6 k-points, spin-polarised): 84 s to 1.7 min each on 4 vCPUs (Intel Xeon).", "PBEsol+U search for the lowest filling of the orbitals (26 atoms, 6 k-points, spin-polarised, light settings): 20 min on 4 vCPUs (Intel Xeon).", "Together these used 9.1 vCPU-hours."]}}